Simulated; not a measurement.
{"formula": "WMoMn4", "space_group": "F-43m", "property": "electric field gradients and quadrupole couplings", "method": {"name": "r²SCAN", "program": "dft", "known_error": "In our tests on 74 crystals, none a known magnet or with a U, 83 quadrupole couplings lay typically 10% from the measured ones, but small ones can be far off, and in four salts with nearly degenerate d orbitals Fe's Mössbauer splittings were mostly 1.6 to 3 times too large."}, "notes": ["The gradients are for atoms at rest. Vzz is the tensor's principal value of largest size. A coupling is the size of eQVzz/h, for the isotope's tabulated quadrupole moment Q (Stone, IAEA, INDC(NDS)-0833, 2021).", "Spin–orbit coupling is left out, which can move the gradients at and beside W. In our tests it moved some heavy elements' by next to nothing, and Bi's in Bi₂Se₃ by over half.", "We haven't compared a gradient at W with measurement, so the known error doesn't cover it.", "The gradients are those of the magnetic state, whose order, uneven filling of the orbitals or slight distortion can give a site a gradient or an asymmetry that the structure's symmetry forbids. Where it makes a site's atoms differ, the largest is given. An NQR line leaves out the hyperfine field of that order, which would split it.", "The remaining notes are on the crystal's structure and ground state.", "r²SCAN can give a metal moments that are too large, or that the real one lacks, and can choose the wrong order."], "caution": "Some of these results are doubtful; see the notes after them.", "values": {"sites": {"W": {"Vzz_1e21_V_per_m2": 4.35, "asymmetry": 0.11}, "Mo": {"Vzz_1e21_V_per_m2": 3.19, "asymmetry": 0.04, "isotope": "95Mo", "quadrupole_coupling_size_MHz": 1.7, "highest_NQR_line_MHz": 0.508}, "Mn": {"Vzz_1e21_V_per_m2": 0.96, "asymmetry": 0.76, "Vzz_axis": "towards a neighbouring Mn", "isotope": "55Mn", "quadrupole_coupling_size_MHz": 7.7, "highest_NQR_line_MHz": 2.12}}}, "structure": {"cell": {"a": 6.876}, "sites": [["W", "4a", 0, 0, 0], ["Mo", "4c", 0.25, 0.25, 0.25], ["Mn", "16e", 0.6251, 0.6251, 0.6251]], "relaxed_in": "r²SCAN", "starting_structure": "a calculated one from the Alexandria database"}, "ground_state": {"method": "r²SCAN", "program": "dft", "energy_above_hull_meV_per_atom": 144, "magnetic_order": "antiferromagnetic"}, "notes_on_the_results": {"notes": ["By Löwdin's projections, Mn's d orbitals hold 5.73 electrons, and dxy + dx²−y² − (dxz + dyz)/2 − dz² is 0.00, with z along the axis of Vzz. These counts move charge from anions to cations, so they compare only between sites with like neighbours, and to about 0.03 electron. A positive imbalance makes Vzz more positive, but uneven p orbitals, which aren't counted, often outweigh it.", "At W and Mo, a coarser mesh of k-points may change the gradient by up to a quarter, or by 0.04 × 10²¹ V/m² where it is small.", "The remaining notes are on the crystal's structure and ground state.", "In its magnetic order, a distortion strains the crystal by up to 0.5% and shifts atoms by up to 0.06 Å, which is averaged out in the structure that is given."]}, "run_times": {"this_property": ["r²SCAN single point with electric field gradients, 2 runs (12 atoms, spin-polarised): 49 s (500 k-points) and 68 s (1,176 k-points) on 16 vCPUs (AMD EPYC).", "r²SCAN single point (12 atoms, 864 k-points, spin-polarised): 77 s on 16 vCPUs (AMD EPYC).", "Together these used 52 vCPU-minutes."]}}